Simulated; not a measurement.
{"formula": "La2ZnCrO6", "space_group": "P-1", "property": "lattice thermal conductivity", "of": {"temperature_K": 300}, "method": {"name": "harmonic phonons by finite displacements in r²SCAN+U", "program": "Our DFT code for the forces and phonopy 4.13 for the interpolation, with our own scripts for the force constants and sums", "known_error": "In our tests of r²SCAN, 11 of 136 crystals with a measured structure had an imaginary mode, and in 7 crystals whose lowest mode was at 20i to 73i cm⁻¹, VASP's lay within 9 cm⁻¹ of it."}, "notes": ["Wavevectors q are in the reciprocal axes of the conventional cell.", "The remaining notes are on the crystal's structure and ground state.", "r²SCAN+U can choose the wrong magnetic order, or give one to a crystal that really has none.", "With a U, an order of the d orbitals can distort a crystal far more than it really does."], "caution": "Some of these results are doubtful; see the notes after them.", "values": {"conductivity_W_per_m_K": null}, "structure": {"cell": {"a": 5.457, "b": 5.508, "c": 5.512, "alpha": 60.28, "beta": 60.83, "gamma": 89.87}, "sites": [["La", "2i", 0.2424, 0.7419, 0.5067], ["Zn", "1a", 0, 0, 0], ["Cr", "1e", 0.5, 0.5, 0], ["O", "2i", 0.2102, 0.3031, 0.0087], ["O", "2i", 0.2218, 0.306, 0.4876], ["O", "2i", 0.3421, 0.817, 0.9246]], "relaxed_in": "r²SCAN+U (U = 1 eV on Cr)", "starting_structure": "a calculated one from the Alexandria database"}, "ground_state": {"method": "r²SCAN+U", "program": "our DFT code", "energy_above_hull_meV_per_atom": 21, "magnetic_order": "antiferromagnetic", "kind_of_order_is_decided_in_this_method": false}, "notes_on_the_results": {"notes": ["No conductivity was calculated, since the Boltzmann equation needs every phonon to be real.", "There are imaginary modes at 1 of the 8 wavevectors that were calculated. The lowest calculated mode is 57i cm⁻¹ at q = (1/2, 1/2, 0). It has 57% of its kinetic energy on La and 43% on O. O moves furthest. So the crystal would distort at 0 K, unless zero-point motion prevents it. Heat can make such a structure stable, which harmonic phonons can't show.", "Its d or f orbitals are ordered, and how its modes split depends on which of their states the search found.", "The remaining notes are on the crystal's structure and ground state.", "The crystal's relaxation began in space group R-3 with 10 atoms in the primitive cell, and didn't keep that symmetry.", "The magnetic order is undecided, since the lowest states are too close to rank with confidence.", "The gap depends on the order: in r²SCAN+U and on the same k-points, another state, with a net moment of 2.0 μB per formula unit, has a gap that is 0.21 eV narrower.", "In our tests on oxides of tetravalent or pentavalent Cr, so narrow a gap in r²SCAN with a U was typically a quarter of HSE06's. So it may be several times too narrow, though the only one that we could set against measurement was too wide."]}, "run_times": {"this_property": ["Our DFT code, r²SCAN+U single point, 151 runs (spin-polarised): from 44 s (20 atoms, 256 k-points) to 5.3 min (40 atoms, 128 k-points) on 16 vCPUs, summing to 4.5 h.", "Our DFT code, PBEsol+U single point, 4 runs (20 atoms, spin-polarised): from 11 s (24 k-points, light settings) to 27 s (40 k-points) on 4 vCPUs (AMD EPYC), summing to 78 s.", "Our DFT code, PBEsol+U single point, 2 runs (20 atoms, spin-polarised): 25 s (192 k-points) and 27 s (196 k-points) on 16 vCPUs (AMD EPYC).", "Our DFT code, PBEsol+U search for the lowest filling of the orbitals, 2 runs (20 atoms, 12 k-points, spin-polarised, light settings): 8 s to 2.6 min each on 4 vCPUs (AMD EPYC).", "Our DFT code, PBEsol+U relaxation (20 atoms, 96 k-points, spin-polarised, 8 steps): 33 s on 16 vCPUs (AMD EPYC).", "Our DFT code, PBEsol+U single point with band energies, 3 runs (20 atoms, 196 k-points, spin-polarised): from 20 s (bands at 15 k-points) to 60 s (bands at 286 k-points) on 16 vCPUs (AMD EPYC), summing to 1.7 min.", "Our DFT code, PBEsol+U DFPT permittivity and Born charges with their ground state (20 atoms, 108 k-points, further k-points of its own for the field's response, spin-polarised): 3.6 min on 16 vCPUs (AMD EPYC).", "phonopy, phonon spectrum and thermal properties from given force constants (10 atoms): 6 s on 4 vCPUs (AMD EPYC).", "phonopy, phonon density of states from given force constants (10 atoms): 5 s on 4 vCPUs (AMD EPYC).", "Together these used 75 vCPU-hours."]}}